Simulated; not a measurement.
{"property": "the formation energy and dipole of a step, from a vicinal face", "crystal": "bcc Ta", "terrace": "(110)", "step": "the step along [1-10]", "vicinal_face": "(3 3 -2)", "PBEsol_sizes_ang": {"terraces' width": 4.92, "step's period": 4.64, "step's height": 2.32}, "series": ["The step along [1-10] on Ta(110), by the terraces' width", "The step along [1-10] between (110) terraces, on the (3 3 -2) faces of bcc crystals, by the crystal"], "method": "Plane-wave PAW DFT in VASP 6.6.1, in r²SCAN+rVV10, PBEsol, RPBE and LDA, with the dataset Ta_pv (made for PBE), a cutoff of 400 eV and 0.3 eV of first-order Methfessel–Paxton smearing, from which the energies are extrapolated to none. In rVV10, b is 11.95. PBEsol relaxed the atoms, keeping their symmetry, until no force passed 0.005 eV/Å, with rough real-space projectors and 32 k-points in the whole zone. Each method's energy is a single point on that structure, stretched to the method's own bulk lattice, on 160 k-points in PBEsol and as dense a mesh in the others. Each slab's energy includes a small correction for the truncation of its Ewald sum. The runs have no spin. There is no spin–orbit, zero-point or thermal term. No reconstruction was tried, though some real faces and edges have one.", "definitions": "A vicinal face is a regular staircase of terraces and steps, each one layer high. The step's energy is the face's energy less that of its terraces, for each period or length of step, so it includes the steps' interaction at this spacing. The terraces' part is read from a straight line through the energies of relaxed flat slabs of 3 to 11 layers, whose single points have 1392 k-points, at as many Ta atoms for the area projected on the terrace. That fit, and the mean that gives the terrace's work function, weight the thicker slabs more. The dipole is the fall in the work function from the flat terrace's, times the face's area for each period of step and the vacuum's permittivity, and is positive with its positive end outward. Each slab was cut from the bulk crystal with a centre of inversion, so that its two faces are alike, and no atom is held. Lengths are in Å, and atoms are listed from the outermost in. Neighbours are those within 3.41 Å as cut. An atom's move and the mean change in its distances to them are from the slab as cut. Its d centre is the mean energy of its filled d states, relative to the Fermi level.", "known_errors": "This method missed our check against 13 measured step energies, some of which are free energies at high temperature. r²SCAN+rVV10's median error was 17% (PBEsol 11%, LDA 14%, RPBE 41%), within our mark of 20%, but only 61% of clearly different pairs came in the right order, where we asked for 80%. Its eight values on Cu, Ag, Pt and Pb were all within 20%, and two on TiN(100) within 31%. On Nb(110) it was five times the measured value, whose surface probably held oxygen. Its dipoles were 28% under the measured one on Cu(111), and 76% under on Pt(111). In PBEsol tests, steps' energies on Cu(111), Cu(100), Ru(0001), Mo(110) and Ir(111) stayed within ±1.5% in slabs 16 to 24 Å thick. Al's were up to 17% higher at 18 Å than at 24 Å with a denser k-mesh and wider smearing, and their dipoles were up to 3.5 times as large, or of the other sign. From 24 to 36 Å, four of Al's then stayed within ±3%, though their dipoles still moved by 10 to 28%. One on Ir(110) varied by ±9% from 18 to 30 Å, one on Pb(100) by ±10% from 18 to 24 Å, and one on Pb(111) by ±13% from 18 to 36 Å. On wide terraces of Cu and Ag, a k-mesh 1.7 times as dense each way moved them by 1 to 3%. Relaxing in each method moved those on Cu, Ru, Mo and TiN(100) by at most 0.5%. None of 13 steps found a lower structure when shaken in a cell twice as long.", "step_energy_meV_per_period": {"r²SCAN+rVV10": 964, "PBEsol": 921, "RPBE": 809, "LDA": 928}, "step_energy_meV_per_ang": {"r²SCAN+rVV10": 206.4, "PBEsol": 198.5, "RPBE": 171.3, "LDA": 201.3}, "agreement": "The methods agree on its sign, and their range is 17% of their mean.", "changes_in_PBEsol's_energy_per_period_in_numerical_checks": {"a slab about 13 Å thick in place of 18": "+7 meV (1%)", "a k-mesh about 1.25 times as coarse each way": "-2 meV (0%)", "the two flat slabs of the nearest thicknesses in place of the line through all": "+7 meV (1%)"}, "trial_with_spin": "In r²SCAN+rVV10, on the relaxation's k-mesh and begun with 1 μB on each transition-metal atom, the thinner slab kept no moment over 0.05 μB.", "vicinal_face's_surface_energy_J_per_m2": {"r²SCAN+rVV10": 3.147, "PBEsol": 2.928, "RPBE": 2.506, "LDA": 2.991}, "vicinal_face's_work_function_eV": {"r²SCAN+rVV10": 4.04, "PBEsol": 4.03, "RPBE": 3.79, "LDA": 4.23}, "step_dipole_debye_per_period": {"r²SCAN+rVV10": 0.626, "PBEsol": 0.547, "RPBE": 0.58, "LDA": 0.5}, "change_in_PBEsol's_dipole_on_the_thinner_slab": "+0.007 debye (1%)", "in_PBEsol": {"missing_neighbours_per_period_beyond_the_terraces'": 4.0, "estimate_from_the_terrace's_energy_and_square_roots_of_neighbour_counts_meV_per_period": 1405, "fall_in_the_step's_energy_by_relaxation_meV_per_period": 429, "slab": {"face": "(3 3 -2)", "atoms": {"Ta": 23}, "thickness_in_the_terrace's_layers": 7.7, "cell_ang": [[4.642, 0.0, 0.0], [0.0, 5.443, 0.0], [0.0, 0.0, 27.4]], "upper_face's_atoms_that_lack_neighbours": ["Ta at 2.32 -0.03 21.07; 7 neighbours; moved by +0.00 -0.03 -0.33; bonds -4.8%; d centre -1.44 eV", "Ta at 0.00 3.88 20.60; 9 neighbours; moved by +0.00 -0.08 -0.10; bonds -1.8%; d centre -1.53 eV", "Ta at 2.32 2.56 19.95; 11 neighbours; moved by +0.00 +0.08 -0.05; bonds -1.4%; d centre -1.67 eV", "Ta at 0.00 0.96 19.40; 13 neighbours; moved by +0.00 -0.03 +0.10; bonds -0.5%; d centre -1.79 eV"]}}, "terrace's_surface_energy_J_per_m2": {"r²SCAN+rVV10": 2.811, "PBEsol": 2.591, "RPBE": 2.223, "LDA": 2.647}, "terrace's_work_function_eV": {"r²SCAN+rVV10": 4.96, "PBEsol": 4.85, "RPBE": 4.62, "LDA": 4.99}, "bulk_lattices_ang": {"r²SCAN+rVV10": {"a": 3.303}, "PBEsol": {"a": 3.282}, "RPBE": {"a": 3.339}, "LDA": {"a": 3.259}}, "run_times": ["r²SCAN+rVV10 fit of a bulk lattice, in VASP (1 atoms): 131 s on 16 vCPUs (AMD EPYC).", "PBEsol fit of a bulk lattice, in VASP (1 atoms): 31 s on 16 vCPUs (AMD EPYC).", "RPBE fit of a bulk lattice, in VASP (1 atoms): 37 s on 16 vCPUs (AMD EPYC).", "LDA fit of a bulk lattice, in VASP (1 atoms): 33 s on 16 vCPUs (AMD EPYC).", "PBEsol relaxation of a slab, in VASP, 11 runs (3 to 23 atoms): 57 to 1,126 s each on 16 vCPUs (AMD EPYC, Intel Xeon).", "r²SCAN+rVV10 single point of a slab, in VASP, 11 runs (3 to 23 atoms): 293 to 3,270 s each on 16 vCPUs (AMD EPYC, Intel Xeon).", "PBEsol single point of a slab, in VASP, 12 runs (3 to 23 atoms): 73 to 1,228 s each on 16 vCPUs (AMD EPYC, Intel Xeon).", "RPBE single point of a slab, in VASP, 10 runs (3 to 23 atoms): 98 to 1,059 s each on 16 vCPUs (AMD EPYC, Intel Xeon).", "LDA single point of a slab, in VASP, 10 runs (3 to 23 atoms): 97 to 1,206 s each on 16 vCPUs (AMD EPYC)."]}